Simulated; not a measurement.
{"formula": "CaCuP2", "space_group": "Fmm2", "property": "plasma frequency and Fermi velocity", "method": {"name": "r²SCAN", "program": "The DFT code and BoltzTraP2 26.3.1", "known_error": "In our tests on 28 metals, its plasma frequencies missed the measured ones by 13% in the median and were mostly too high, most of all in the magnets Fe and FeSn, at 1.7 and 2.6 times the measured."}, "notes": ["BoltzTraP2 interpolated the bands from 4810 irreducible k-points. The sums over the Fermi surface are at 300 K, without spin–orbit coupling. The plasma frequency is Drude's, unscreened. All electrons are taken to have one mean free path λ, which isn't calculated. Correlations that make electrons heavier are left out."], "values": {"plasma_frequency_eV": 3.5, "rms_fermi_velocity_1e5_m_per_s": 4.51, "resistivity_times_mean_free_path_1e-16_ohm_m2": 19.6, "lowest_plasma_frequency_eV": 1.42, "highest_plasma_frequency_eV": 4.45, "resistivity_times_mean_free_path_along_best_axis_1e-16_ohm_m2": 13.6, "resistivity_times_mean_free_path_along_worst_axis_1e-16_ohm_m2": 71.1}, "structure": {"cell": {"a": 5.306, "b": 20.73, "c": 5.224}, "sites": [["Ca", "8c", 0, 0.1164, 0], ["Cu", "8b", 0.25, 0.25, 0.2486], ["P", "8c", 0, 0.1813, 0.4987], ["P", "8d", 0.2065, 0, 0.7186]], "relaxed_in": "r²SCAN", "starting_structure": "a calculated one from the Alexandria database"}, "ground_state": {"method": "r²SCAN", "program": "dft", "energy_above_hull_meV_per_atom": 97, "magnetic_order": "none"}, "notes_on_the_results": {"notes": ["The plasma frequency is 4.45 eV along c, 3.85 along a and 1.42 along b, with a root mean square of 3.50. On their own k-mesh, these sums have 0.41 states per eV and atom at the Fermi level.", "The resistivity times λ is 13.6 × 10⁻¹⁶ Ω m² along c, 15.3 along a and 71.1 along b, with a harmonic mean of 19.6."]}, "run_times": {"this_property": ["r²SCAN single point with band energies (8 atoms, 351 k-points, bands at 112 k-points): 44 s on 4 vCPUs (Intel Xeon).", "r²SCAN single point with band energies, 10 runs (8 atoms, 351 k-points): from 18 s (bands at 320 k-points) to 69 s (bands at 1,603 k-points) on 16 vCPUs, summing to 6.0 min.", "BoltzTraP2, band interpolation and Boltzmann transport, 4 runs (8 atoms, 4 bands): from 3 s (112 irreducible k-points) to 14 s (1,758 irreducible k-points) on 4 vCPUs (AMD EPYC), summing to 24 s.", "BoltzTraP2, band interpolation and Boltzmann transport (8 atoms, 4 bands, 4,810 irreducible k-points): 66 s on 32 vCPUs (AMD EPYC).", "Together these used 2.2 vCPU-hours."]}}